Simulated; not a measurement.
{"property": "capture of carriers at a defect's level", "host": "monoclinic HfO₂", "formula": "HfO2", "space_group": "P2_1/c", "defect": "Si on a site of Hf next to an interstitial F", "symbol": "Si_Hf–F_i", "level": "(0/-1)", "method": "Every value is calculated by DFT, and not measured, in our plane-wave PAW DFT code. Each is under its method's name: the screened hybrid HSE06; DD-r²SCAN, which is r²SCAN with a share of 1/ε∞ = 0.22 of unscreened exact exchange; the middle-range hybrid HISS; or plain r²SCAN, whose gap is too narrow. The cell has 144 sites, on r²SCAN's lattice, with one mean-value k-point and smooth cutoffs centred on 510 eV (HSE06 and HISS) and 570 eV (DD-r²SCAN and r²SCAN). Each charge's start came from a search of many sites, shapes and spins in r²SCAN and HSE06, on an earlier build. HSE06 relaxed those starts. To find two states that a downhill path joins, one charge's structure is then given the other charge and relaxed. Each method relaxed both states at those spins, and followed each along the line through the minima, with closed shells kept unpolarised. Lower electronic states were searched for at both minima's structures, and not at the other points. The points take a looser SCF tolerance than the default, which moved a test's energy by under 0.2 meV. Where the carrier leaves its orbital on the defect, the difference of the two curves is extended as a straight line. Levels have Kumagai and Oba's correction (Phys. Rev. B 89, 195205), and count from that method's own band edges. The ions beyond the cell are added, as a second vibration that a point charge displaces, to the relaxation energies, Huang–Rhys factors, light, barriers and cross-sections. Cross-sections follow Alkauskas, Yan and Van de Walle (Phys. Rev. B 90, 075202), on each method's anharmonic curves. All take HSE06's electron–phonon coupling with the bands within 26 meV of the edge, uncorrected for the cell's charge, and a point charge's Sommerfeld factor at HSE06's harmonic mean mass. That analysis is by our own code. There is no spin–orbit coupling, dispersion term, vibrational entropy or narrowing of the gap by vibrations.", "lab_check": {"result": "This kind missed most of the marks that were set before it was compared with measurements. Only its levels passed. The figures are HSE06's, mostly for Si, Ge and GaN, and no gate oxide or silicon nitride was checked.", "levels": "Passed in HSE06 and DD-r²SCAN, and missed in the other two. 55 of 57 were found, and missed by 0.13 eV on average (10% of the gap), and by up to 0.67. DD-r²SCAN's missed by 0.13, HISS's by 0.18 and r²SCAN's by 0.28. Differences within a host missed by 0.14 eV, which is 90% of their mean size, though those over 0.2 eV had the right sign in 93% of pairs. The only three in oxides (Ga₂O₃ and ZnO) were all about 0.4 eV too shallow (34 to 71% of their depth). HSE06's gaps of GaN and AlN are 8% too narrow, and the other hybrids' 5 to 16% too wide. Oxides' gaps may be further off.", "relaxation_energies": "Missed. 20 were too large by 0.17 eV on average (53% of the measured mean), as an offset and not a factor, and the other hybrids' were larger still. In GaN about 0.07 eV of that comes from how the measured ones are defined. Changes within a host were good to 28%, and those over 0.1 eV had the right sign in 96% of pairs. Ten phonon energies were 37% too low, largely as they leave out the ions beyond the cell.", "light": "Missed. All 16 energies were too low, by 0.45 eV on average (17%; DD-r²SCAN's missed by 12% and HISS's by 11%) and by up to 1.3 in ZnO, though changes over 0.2 eV within a host all had the right sign. Ten widths in GaN were within 11% on average, but their order was unreliable.", "cross_sections": "Missed badly. 30 of 44 got a value. The 16 that release under three times their relaxation energy were off by a median factor of 10, and by up to 10⁵. The other 14 were off by a median factor of about 6,000, and by up to 10¹⁰ or more, nearly all too low, as were all 7 at attractive centres.", "barriers": "Missed. The cross-sections' own had a value for only 11, which missed by 0.02 eV on average, or as much as their size. Of the 16 classical barriers on the curves, 8 were under 0.1 eV, and the rest were 0.12 to 2.3 eV. So a high barrier or a small cross-section here doesn't show that the real capture is slow."}, "known_error": "A random sample, of 69 levels of 25 defects, was repeated in HSE06 in a cell about twice as large, at one k-point. In gaps over 2 eV the levels moved by 0.3% of the gap on average, the relaxation energies by 1.5% of their mean and the barriers by 5% of theirs. In narrower gaps those were 1.3%, 7% and 27%, the last mostly in a few cases. Cross-sections typically moved under twofold, but at worst by over 10⁵ (in Ge). By the later, fuller set of those repeats, about one in nine distances between the minima, and one in seven Huang–Rhys factors, moved by 10% or more. Searching 26 crossings in all coordinates changed their barriers by about 20% of their mean, and lowered 5 by over 0.1 eV. In a small cell, VASP's HSE06 repeated 172 sums of the two relaxation energies to 0.3% of their mean in the wider gaps, and to 0.5% in the narrower. In one more it ended in another electronic state, and was 55% higher. A barrier that rests on an extended curve is rough. Searching 61 defects again, with three times the random moves, found a lower state at 7 of their 183 stable charges (4%).", "definitions": "Q is the mass-weighted distance along the straight line from the higher charge's minimum (x = 0) to the lower's (x = 1). A charge's relaxation energy is its energy at the other's structure above its own minimum. Its phonon energy is from the cell's curvature along Q about that minimum, and its Huang–Rhys factor counts the phonons in its relaxation. A barrier on the curves is the least classical energy at which the two states meet, with the carrier at its band's edge. Tunnelling or a crossing off the line can make a real activation energy far lower, and a repulsive centre's field adds to it. Marcus's is (released − λ)²/4λ, for the mean relaxation energy λ, where the two are within twofold. A capture is inverted if it releases more than the final charge's relaxation energy. Light's energies are vertical ones, between the level and that band's edge. They're given where they lie in the gap and both charges keep the carrier on the defect, and don't show that it glows. A width is at half height, for a Gaussian. It takes one vibration along the line for all those in the cell, and so is narrower than they would give wherever soft and stiff ones both take part. A cross-section is for direct capture by many phonons alone, into one final structure, and is the coefficient over √(3kT/m), with the density-of-states mass. It leaves out capture through excited or hydrogen-like states, other vibrations, Auger capture and light, so a real one can be far larger. The carrier is taken to be in its band, though many oxides trap holes by themselves. A host's atom between the sites, with an empty site beside it, has sometimes just swung aside by about 1 Å, with its bonds whole. A small v is a vacancy.", "notes_with_values_in_HSE06_unless_they_name_another_method": ["In this host HSE06 traps a hole with no defect, about 0.11 eV from its band's edge. So a defect binds one only by as much as its level is deeper than that.", "Some of these results are doubtful; see the notes after them."], "band_gap_eV": {"HSE06": 5.72, "DD-r²SCAN": 6.58, "HISS": 6.58, "r²SCAN": 4.59}, "level_above_valence_band_eV": {"HSE06": 1.1, "DD-r²SCAN": 1.53, "HISS": 1.55, "r²SCAN": 0.45}, "distance_between_the_minima_u½Å": {"HSE06": 3.51, "DD-r²SCAN": 3.29, "HISS": 3.24, "r²SCAN": 3.21}, "longest_move_of_an_atom_Å": {"HSE06": 0.24, "DD-r²SCAN": 0.19, "HISS": 0.2, "r²SCAN": 0.22}, "part_of_each_relaxation_energy_from_ions_beyond_the_cell_eV": 0.28, "states": [{"charge": 0, "net_spin_μB": 1, "structure_in_HSE06": "One Si lies 0.93 Å from a 7-fold site of Hf, with 1 F at 1.53 Å, 3 O at 1.59 to 1.62 Å and 1 Hf at 2.80 Å. One F lies 0.60 Å from a 7-fold site of Hf, with 1 Si at 1.53 Å and 7 O at 2.18 to 2.62 Å. Those two atoms are 1.53 Å apart.", "relaxation_is_a_rough_one_from_an_extended_curve_in": "HSE06 and r²SCAN", "relaxation_energy_eV": {"HSE06": 1.24, "DD-r²SCAN": 1.27, "HISS": 1.41, "r²SCAN": 0.97}, "phonon_energy_meV": {"HSE06": 27, "DD-r²SCAN": 29, "HISS": 31, "r²SCAN": 25}, "Huang_Rhys_factor": {"HSE06": 38.0, "DD-r²SCAN": 37.0, "HISS": 40.0, "r²SCAN": 31.0}}, {"charge": -1, "net_spin_μB": 0, "structure_in_HSE06": "One Si lies 0.91 Å from a 7-fold site of Hf, with 1 F at 1.53 Å, 3 O at 1.60 to 1.62 Å and 1 Hf at 2.80 Å. One F lies 0.62 Å from a 7-fold site of Hf, with 1 Si at 1.53 Å and 7 O at 2.25 to 2.60 Å. Those two atoms are 1.53 Å apart.", "relaxation_energy_eV": {"HSE06": 1.63, "DD-r²SCAN": 1.61, "HISS": 1.64, "r²SCAN": 1.35}, "phonon_energy_meV": {"HSE06": 30, "DD-r²SCAN": 32, "HISS": 34, "r²SCAN": 29}, "Huang_Rhys_factor": {"HSE06": 48.0, "DD-r²SCAN": 44.0, "HISS": 44.0, "r²SCAN": 40.0}}], "electron_capture": {"reaction": "Si_Hf–F_i(0) + e⁻ → Si_Hf–F_i(-1)", "centre": "neutral", "energy_released_eV": {"HSE06": 4.62, "DD-r²SCAN": 5.05, "HISS": 5.03, "r²SCAN": 4.14}, "Marcus's_barrier_eV": {"HSE06": 1.76, "DD-r²SCAN": 2.27, "HISS": 2.02, "r²SCAN": 1.91}, "emitted_light_eV": {"HSE06": 2.98, "DD-r²SCAN": 3.44, "HISS": 3.39, "r²SCAN": 2.79}, "its_width_at_0_K_eV": {"HSE06": 0.63, "DD-r²SCAN": 0.62, "HISS": 0.62, "r²SCAN": 0.58}, "absorbed_light_that_frees_the_carrier_eV": {"DD-r²SCAN": 6.31, "HISS": 6.44}, "direct_multiphonon_cross_section_at_300_K_cm²": {"HSE06": "under 1e-24", "DD-r²SCAN": "under 1e-24", "HISS": "under 1e-24", "r²SCAN": "under 1e-24"}, "in_HSE06": {"coupling_eV_per_u½Å": 0.015, "coupling_taken_at": "Si_Hf–F_i(0)", "Sommerfeld_factor_at_300_K": 1.0}}, "hole_capture": {"reaction": "Si_Hf–F_i(-1) + h⁺ → Si_Hf–F_i(0)", "centre": "attractive", "energy_released_eV": {"HSE06": 1.1, "DD-r²SCAN": 1.53, "HISS": 1.55, "r²SCAN": 0.45}, "barrier_rests_on_an_extended_curve_in": "HSE06, DD-r²SCAN, HISS and r²SCAN", "barrier_on_the_curves_eV": {"HSE06": 0.0, "DD-r²SCAN": 0.02, "HISS": 0.0, "r²SCAN": 0.08}, "Marcus's_barrier_eV": {"HSE06": 0.02, "DD-r²SCAN": 0.0, "HISS": 0.0, "r²SCAN": 0.11}, "emitted_light_eV": {"DD-r²SCAN": 0.27, "HISS": 0.14}, "absorbed_light_that_frees_the_carrier_eV": {"HSE06": 2.74, "DD-r²SCAN": 3.14, "HISS": 3.18, "r²SCAN": 1.8}, "doubts_on_the_cross_section": "A value over 1.4e-14 cm² passes what s-wave scattering allows at 300 K, so it only shows that the capture is very fast.", "direct_multiphonon_cross_section_at_300_K_cm²": {"HSE06": 9.3e-13, "DD-r²SCAN": 6.3e-13, "HISS": 8.8e-13, "r²SCAN": 5.4e-14}, "its_range_among_the_hybrids_in_decades": 0.2, "in_HSE06": {"coupling_eV_per_u½Å": 0.041, "coupling_taken_at": "Si_Hf–F_i(0)", "Sommerfeld_factor_at_300_K": 15.0, "coefficient_at_300_K_cm³_per_s": 6.2e-06, "cross_section_cm²": {"150 K": 2.1e-12, "450 K": 5.5e-13}, "its_activation_energy_near_300_K_eV": -0.03}}, "agreement_between_methods": {"the_level_lies": {"in the gap's lower half": "HSE06, DD-r²SCAN, HISS and r²SCAN"}, "the_lower_barrier_on_the_curves_is": {"the hole's": "HSE06, DD-r²SCAN, HISS and r²SCAN"}, "the_electron's_capture_is": {"inverted": "HSE06, DD-r²SCAN, HISS and r²SCAN"}, "the_hole's_capture_is": {"not inverted": "HSE06 and r²SCAN", "inverted": "DD-r²SCAN and HISS"}, "range_of_λ_among_the_hybrids_as_percent_of_its_mean": 6}, "atoms_in_HSE06": {"orbital_that_takes_the_carrier": "By Löwdin's projections at x = 0.5 and one k-point, which can make like atoms differ, it has 42% on O4 (mostly p) and 38% on O8 (mostly p), and 8% on the half of the atoms that is furthest from the defect.", "bonds_and_near_distances_that_change_most_Å_from_0_to_-1": ["O4–O8 2.08 → 2.40", "Hf3–O4 2.141 → 2.014", "Hf2–O10 2.192 → 2.301", "O8–Hf4 2.102 → 1.994", "Hf1–O8 2.276 → 2.186", "Hf1–O9 2.133 → 2.212", "O12–Hf4 2.201 → 2.262"], "columns": "atom | place at x = 0, in Å from the defect's middle | move to x = 1, in Å | moments at x = 0 and 1, in μB | Bader charges likewise", "nearest_atoms": ["Si1 | 0.67 0.28 0.24 | -0.03 0.00 0.01 | 0.00 0.00 | 3.33 3.33", "F1 | -0.67 -0.28 -0.24 | -0.12 0.16 0.12 | 0.02 0.00 | -0.88 -0.90", "O1 | 1.04 1.51 -0.71 | 0.01 -0.03 -0.02 | 0.00 0.00 | -1.56 -1.56", "O2 | 1.72 -0.94 0.25 | -0.07 -0.03 0.00 | 0.00 0.00 | -1.55 -1.56", "O3 | 0.67 0.71 1.80 | 0.01 0.03 0.00 | 0.00 0.00 | -1.56 -1.56", "O4 | -1.21 -1.77 -1.74 | 0.23 0.04 0.06 | 0.47 0.00 | -1.03 -1.33", "O5 | -1.50 -1.79 1.36 | 0.00 0.00 -0.01 | 0.00 0.00 | -1.34 -1.34", "O6 | -1.44 1.24 -1.89 | -0.02 -0.01 -0.01 | 0.00 0.00 | -1.35 -1.35", "O7 | -1.94 1.28 1.18 | -0.08 0.07 0.06 | 0.00 0.00 | -1.36 -1.36", "Hf1 | -2.46 -2.63 -0.32 | 0.07 0.06 -0.11 | 0.00 0.00 | 2.78 2.78", "Hf2 | -1.95 -0.34 -3.12 | 0.00 -0.12 0.08 | 0.00 0.00 | 2.77 2.77", "O8 | -3.21 -1.86 -2.33 | -0.09 0.03 0.05 | 0.43 0.00 | -1.09 -1.35", "Hf3 | 0.23 -3.06 -2.65 | -0.01 0.04 0.02 | 0.01 0.00 | 2.77 2.77", "O9 | -1.77 -4.20 0.95 | 0.01 0.01 -0.01 | 0.00 0.00 | -1.40 -1.40", "O10 | -0.84 1.10 -4.34 | 0.00 -0.01 0.01 | 0.00 0.00 | -1.40 -1.40", "Hf4 | -4.90 -3.07 -2.62 | 0.04 0.04 0.02 | 0.02 0.00 | 2.76 2.76", "O11 | -3.66 -4.51 -3.33 | 0.01 0.01 -0.02 | 0.00 0.00 | -1.36 -1.37", "O12 | -6.00 -4.07 -4.24 | 0.00 0.00 -0.01 | 0.00 0.00 | -1.41 -1.41"]}, "curves_in_HSE06": {"columns": "x | Q in u½Å | the cell's energy in eV above its own minimum, of Si_Hf–F_i(0) | of Si_Hf–F_i(-1). Brackets mark a point that the curve leaves out, as one charge's electrons are changing their state there or before it, and a dash one that wasn't obtained.", "points": ["-1.38 | -4.85 | 2.621 | (7.889)", "-0.71 | -2.50 | 0.621 | 4.088", "-0.37 | -1.29 | 0.157 | 2.568", "0.00 | 0.00 | 0.000 | 1.350", "0.25 | 0.88 | 0.066 | 0.753", "0.50 | 1.76 | 0.253 | 0.333", "0.75 | 2.63 | 0.540 | 0.083", "1.00 | 3.51 | (0.876) | 0.000", "1.32 | 4.65 | (1.110) | 0.140", "1.67 | 5.87 | – | 0.602", "2.02 | 7.10 | – | 1.404", "2.39 | 8.38 | – | 2.604"]}, "host_crystal": {"primitive_cell_Å": ["5.1136 0.0000 -0.0068", "0.0000 5.1816 0.0000", "-0.8647 0.0000 5.2237"], "supercell_matrix": [[-1, 2, -1], [1, 2, 1], [2, -1, -1]], "nearest_image_Å": 12.4, "means_over_directions_in_r²SCAN": {"optical_permittivity": 4.55, "static_permittivity": 17.6, "mean_longitudinal_optical_phonon_meV": 83}, "masses_of_one_band_and_valley_in_HSE06": {"electron": {"density_of_states": 1.6, "harmonic_mean": 1.3}, "hole": {"density_of_states": 3.1, "harmonic_mean": 2.7}}}, "notes_on_the_results": {"notes_with_values_in_HSE06_unless_they_name_another_method": ["This Si_Hf–F_i(0) lies 0.25 eV above the lowest that was found at that charge, and so is metastable. The level between the two charges' lowest states is at 1.35 eV from the valence band's edge.", "Si_Hf–F_i(0) is never the lowest charge (a negative U), by at least 0.31 eV: +1 and -1 are equal at 1.66 eV from the valence band's edge.", "The search for starts, in HSE06 or r²SCAN, met a state well under its own lowest Si_Hf–F_i(0), at this charge or another, in which the host had rearranged further or another defect had formed. That state wasn't taken as a start."]}, "run_times": ["HSE06 relaxation and search for lower electronic states in our DFT code, 4 runs (145 atoms): 30 to 50 s each on one H100.", "HSE06 in our DFT code: both charges' relaxations, the points of both curves, and the searches for lower electronic states (145 atoms): 222 s on one H100.", "HSE06 relaxation of the perfect supercell, and band edges in the primitive cell, in our DFT code (144 atoms): 19 s on one H200.", "HSE06 electron–phonon couplings with the band edges in our DFT code (145 atoms): 175 s on one H100.", "DD-r²SCAN in our DFT code: both charges' relaxations, the points of both curves, and the searches for lower electronic states (145 atoms): 353 s on one H100.", "DD-r²SCAN relaxation of the perfect supercell, and band edges in the primitive cell, in our DFT code (144 atoms): 26 s on one H200.", "HISS in our DFT code: both charges' relaxations, the points of both curves, and the searches for lower electronic states (145 atoms): 365 s on one H100.", "HISS relaxation of the perfect supercell, and band edges in the primitive cell, in our DFT code (144 atoms): 49 s on one H200.", "r²SCAN in our DFT code: both charges' relaxations, the points of both curves, and the searches for lower electronic states (145 atoms): 1,865 s on 32 vCPUs (Intel Xeon 6975P-C).", "r²SCAN relaxation of the perfect supercell, and band edges in the primitive cell, in our DFT code (144 atoms): 21 s on 32 vCPUs (AMD EPYC)."]}